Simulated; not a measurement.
{"formula": "BaCaMgSbP", "space_group": "Cmc2_1", "property": "point defect", "of": {"defect": "La on Ca's site"}, "method": {"name": "DD-RSH-CAM supercell at one k-point, with the atoms held where r²SCAN+rVV10 left them after a search in PBEsol, and corrected for its size", "program": "VASP 6.6.1, with our DFT code for the band gap and the permittivities, and pydefect 0.10.1 for the correction", "known_error": "Seventeen donors' levels were 0.19 eV from measured ones on average, but the six deeper than 0.1 eV were 0.4 off and the worst 1.7."}, "notes": ["Charges from +1 to −1 were calculated, in a supercell of 50 atoms whose images lie 11.8 Å apart. There, at one mean-value k-point, away from Γ, VASP relaxed ten defect structures with PBEsol, and then, with r²SCAN+rVV10, the best at each charge that the defect held. A relaxation stops, often at its first step in the second functional, once it is predicted to gain under 4 meV more in the first or 8 meV in the second, and that gain is counted. One that runs out of steps may have up to 50 meV left. The size correction (after Kumagai and Oba) uses a static permittivity of 13.8 to 16.6 by axis.", "VASP then ran DD-RSH-CAM on two of the defect's structures and on the perfect cell, with the atoms held. Those are the states that were stable in r²SCAN or might become so, with any other spin that lay lowest in PBEsol but that neither of the two could hold, and the hybrid hasn't tested any other charge. The valence-band top is the perfect cell's highest level, moved by r²SCAN's step from its k-point to the true top, and the gap of 1.4 eV is DD-RSH-CAM's by our DFT code. These values leave out spin–orbit coupling, which narrows the ground state's gap by 0.08 eV. DD-RSH-CAM's share of exact exchange falls from 100% at short range to 12% at long range, which is the inverse of the crystal's electronic permittivity, and is half way between at 0.4 Å.", "The remaining notes are on the crystal's structure and ground state.", "Without spin–orbit coupling, a narrow gap in r²SCAN+rVV10 of a compound of Sb, Te, Hg or Tl can be too wide as well as too narrow."], "caution": "Some of these results are doubtful; see the notes after them.", "values": {"stable_charges": null, "transition_levels": null}, "structure": {"cell": {"a": 4.514, "b": 17.364, "c": 7.668}, "sites": [["Ba", "4a", 0, 0.2166, 0], ["Ca", "4a", 0, 0.0333, 0.3654], ["Mg", "4a", 0, 0.4073, 0.1951], ["Sb", "4a", 0, 0.4344, 0.5741], ["P", "4a", 0, 0.1574, 0.6087]], "relaxed_in": "r²SCAN+rVV10", "starting_structure": "a calculated one from the Open Quantum Materials Database"}, "ground_state": {"method": "r²SCAN+rVV10", "program": "our DFT code", "energy_above_hull_meV_per_atom": 21, "magnetic_order": "none"}, "notes_on_the_results": {"notes": ["Its levels in DD-RSH-CAM aren't settled, since not every run finished soundly.", "Counting from the valence-band top, the study from r²SCAN+rVV10's energies, in HSE06's gap of 1.3 eV, has (+1/0) shallow, about 0.02 eV from the conduction-band bottom by a hydrogen-like model.", "These further numbers aren't settled. DD-RSH-CAM has only a state at a charge of 0, and so no level."]}, "run_times": {"this_property": ["Our DFT code, r²SCAN DFPT permittivity and Born charges with their ground state (10 atoms, 80 k-points, 270-point k-mesh for the density and further k-points of its own for the field's response): 75 s on 16 vCPUs (AMD EPYC).", "Our DFT code, RPA@r²SCAN dielectric matrix at one q-point with its ground state (10 atoms, 3 k-points, 1,254 empty bands, 150 eV screening cutoff): 55 s on 16 vCPUs (Intel Xeon).", "Our DFT code, DD-RSH-CAM single point (10 atoms, 48 k-points): 2.7 min on 16 vCPUs (Intel Xeon).", "Our DFT code, DD-RSH-CAM's screened stand-in single point with band energies (10 atoms, 48 k-points, bands at 1 k-point): 2.1 min on 16 vCPUs (Intel Xeon).", "Our DFT code, r²SCAN single point, 2 runs (10 atoms): 9 s (36 k-points) and 18 s (160 k-points) on 4 vCPUs (AMD EPYC).", "Our DFT code, r²SCAN single point with band energies, 2 runs (10 atoms, 36 k-points): 15 s (bands at 17 k-points) and 26 s (bands at 62 k-points) on 4 vCPUs (AMD EPYC).", "Our DFT code, HSE06 single point with band energies (10 atoms, 48 k-points, bands at 1 k-point): 1.9 min on 16 vCPUs (Intel Xeon).", "Our DFT code, r²SCAN single point with band energies (10 atoms, 80 k-points, bands at 4 k-points): 23 s on 4 vCPUs (Intel Xeon).", "Our DFT code, r²SCAN DFPT Γ-point phonons, permittivity and Born charges with their ground state (10 atoms, 80 k-points, 270-point k-mesh for the density and further k-points of its own for the field's response): 2.5 min on 16 vCPUs (Intel Xeon).", "pydefect, finite-size charge corrections, 10 runs: 1 to 3 s each on 4 vCPUs (AMD EPYC), summing to 19 s.", "Its runs, timed or not, include those on the perfect crystal, and the semilocal search for the defect's structures."]}}